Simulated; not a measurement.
{"series": "Ni(CH2CHCH2)(Cp)* → Ni(CH2CHCH2)* + (Cp)* (Cp is cyclopentadienyl, C5H5), on the clean faces of conductors", "what_changes": "the face", "about": "These values are gathered from the members' own records, and the series may have further members that aren't given here. A pair of members is compared in the methods that have both. The methods disagree on it if two put it in opposite orders, each by more than any stated margin, and it's otherwise too close to tell if one is within that margin. Signs are counted likewise. A percentage is null where the mean size is within the margin. Agreement between methods doesn't show that they're right.", "quantities": [{"quantity": "the reaction's energy, in eV", "methods_and_checks": ["Plane-wave PAW DFT. rev-vdW-DF2 made the structures and vibrations, from starts that learned potentials proposed, and r²SCAN+rVV10, optB88-vdW and RPBE are single points on those structures. optB88-vdW is close kin to rev-vdW-DF2, so their agreement shows little, and RPBE has no dispersion, so it binds large fragments too weakly. A star marks what is adsorbed. Each fragment is alone in its cell on a clean face, where a film that grows is crowded and rough. Energies are electronic, with no zero-point energy unless they say so. Against 9 binding energies of H, O and small molecules on Ru, Rh and Ir, derived from measurements, the mean absolute error was 0.33 eV (29% of the mean size) in rev-vdW-DF2, 0.49 (43%) in r²SCAN+rVV10, 0.33 (29%) in optB88-vdW and 0.29 (25%) in RPBE. In rev-vdW-DF2, all of them were too strong. RPBE's error is mostly that of NH₃ and two alkanes, which it binds too weakly or not at all. In rev-vdW-DF2, 7 differences between them of over 0.2 eV (0.61 on average) were 25% off, and 100% had the right sign. So rev-vdW-DF2 missed our pass mark (0.2 eV and 25%, with differences under 50% off and 85% right in sign). Trends between faces are barely tested. No measured case had a halogen, a precursor or a large ligand, or was on Mo or a compound. In all 26 whole reactions that were checked against tabulated enthalpies (of metal halides, carbonyls and RuO₄), all four methods put the way from the gaseous precursor to the film too far uphill, by a mean 1.6 to 1.9 eV a molecule (47% to 57% of the mean size). Their spread doesn't show this error, and how it's shared among the steps is unknown."], "members": [{"member": "Ni(111)", "note": "Ni(CH2CHCH2)(Cp)* is taken as it lands from the gas, with no full bond from its Ni to the slab. A form with one may be much lower, and may be the one in which it lands on another face.", "rev-vdW-DF2": -1.5, "r²SCAN+rVV10": -1.48, "optB88-vdW": -1.55, "RPBE": -1.3}, {"member": "NiAl(100)", "rev-vdW-DF2": -1.24, "r²SCAN+rVV10": -1.31, "optB88-vdW": -1.22, "RPBE": -1.4}, {"member": "NiAl(110)", "note": "Ni(CH2CHCH2)(Cp)* is taken as it lands from the gas, with no full bond from its Ni to the slab. A form with one may be much lower, and may be the one in which it lands on another face.", "rev-vdW-DF2": -0.82, "r²SCAN+rVV10": -0.98, "optB88-vdW": -0.7, "RPBE": 0.0}, {"member": "NiSi(010)", "rev-vdW-DF2": -1.76, "r²SCAN+rVV10": -1.99, "optB88-vdW": -1.74, "RPBE": -1.98}, {"member": "NiSi(111)", "rev-vdW-DF2": -2.33, "r²SCAN+rVV10": -2.57, "optB88-vdW": -2.19, "RPBE": -1.96}, {"member": "NiSi₂(111)", "rev-vdW-DF2": -1.26, "r²SCAN+rVV10": -1.28, "optB88-vdW": -1.2, "RPBE": -1.2}, {"member": "Ni₂Al₃(10-11)", "note": "Ni(CH2CHCH2)(Cp)* is taken as it lands from the gas, with no full bond from its Ni to the slab. A form with one may be much lower, and may be the one in which it lands on another face.", "rev-vdW-DF2": -2.86, "r²SCAN+rVV10": -2.86, "optB88-vdW": -2.9, "RPBE": -2.37}, {"member": "δ-Ni₂Si(100)", "note": "Ni(CH2CHCH2)(Cp)* has a ring that lies on the slab, and holds its Ni by only one carbon, so it's well on the way to splitting.", "rev-vdW-DF2": -0.08, "r²SCAN+rVV10": -0.08, "optB88-vdW": -0.08, "RPBE": -0.21}], "agreement": {"margin": 0.05, "all methods but RPBE": {"on_each_member's_sign": {"agree": 8, "disagree": 0}, "on_each_pair's_order": {"agree": 27, "disagree": 0, "too_close_to_tell": 1}}, "all methods": {"on_each_member's_sign": {"agree": 7, "disagree": 0, "too_close_to_tell": 1}, "on_each_pair's_order": {"agree": 24, "disagree": 2, "too_close_to_tell": 2}}, "r²SCAN+rVV10 against rev-vdW-DF2": {"on_each_member's_sign": {"agree": 8, "disagree": 0}, "on_each_pair's_order": {"agree": 27, "disagree": 0, "too_close_to_tell": 1}, "mean_difference": -0.0875, "mean_absolute_difference_as_percent_of_the_mean_size": 6.2, "mean_absolute_difference_in_changes_between_members_as_percent_of_their_mean_size": 12.1}, "optB88-vdW against rev-vdW-DF2": {"on_each_member's_sign": {"agree": 8, "disagree": 0}, "on_each_pair's_order": {"agree": 27, "disagree": 0, "too_close_to_tell": 1}, "mean_difference": 0.0338, "mean_absolute_difference_as_percent_of_the_mean_size": 3.8, "mean_absolute_difference_in_changes_between_members_as_percent_of_their_mean_size": 8.0}, "RPBE against rev-vdW-DF2": {"on_each_member's_sign": {"agree": 7, "disagree": 0, "too_close_to_tell": 1}, "on_each_pair's_order": {"agree": 24, "disagree": 2, "too_close_to_tell": 2}, "mean_difference": 0.179, "mean_absolute_difference_as_percent_of_the_mean_size": 20.7, "mean_absolute_difference_in_changes_between_members_as_percent_of_their_mean_size": 42.2}}}, {"quantity": "the barrier, as the rise from the reactants to the highest of them, the top and the products, in eV", "methods_and_checks": ["Plane-wave PAW DFT. rev-vdW-DF2 made the structures and vibrations, from starts that learned potentials proposed, and r²SCAN+rVV10, optB88-vdW and RPBE are single points on those structures. optB88-vdW is close kin to rev-vdW-DF2, so their agreement shows little, and RPBE has no dispersion, so it binds large fragments too weakly. A star marks what is adsorbed. Each fragment is alone in its cell on a clean face, where a film that grows is crowded and rough. Energies are electronic, with no zero-point energy unless they say so. Against 15 barriers of small molecules on Ru, Rh, Ir and NiAl, derived from measurements (three are those of functionals that match molecular beams, one of them RPBE), the mean absolute error was 0.41 eV (46% of the mean size) in rev-vdW-DF2, 0.50 (55%) in r²SCAN+rVV10, 0.35 (39%) in optB88-vdW and 0.16 (18%) in RPBE. On average rev-vdW-DF2 put the 7 from the gas 0.56 eV (77%) too low, the 5 splittings on the surface 0.29 eV (31%) too low and the 3 recombinations 0.28 eV (22%) too high. In rev-vdW-DF2, 29 differences between them of over 0.2 eV (0.87 on average) were 58% off, and 86% had the right sign. So rev-vdW-DF2 missed our pass mark (0.2 eV and 25%, with differences under 50% off and 85% right in sign). RPBE met it. Trends between faces are barely tested. No measured case had a halogen, a precursor or a large ligand, or was on Mo or a silicide. In all 26 whole reactions that were checked against tabulated enthalpies (of metal halides, carbonyls and RuO₄), all four methods put the way from the gaseous precursor to the film too far uphill, by a mean 1.6 to 1.9 eV a molecule (47% to 57% of the mean size). Their spread doesn't show this error, and how it's shared among the steps is unknown."], "members": [{"member": "Ni(111)", "note": "The saddle's mode hardly changes the reacting Ni–C distance, so it's mainly another motion, such as a turn, a slide or an approach to the slab. Ni(CH2CHCH2)(Cp)* is taken as it lands from the gas, with no full bond from its Ni to the slab. A form with one may be much lower, and may be the one in which it lands on another face.", "r²SCAN+rVV10": 0.52, "optB88-vdW": 0.48, "RPBE": 0.77}, {"member": "NiAl(100)", "rev-vdW-DF2": 0.18, "r²SCAN+rVV10": 0.18, "optB88-vdW": 0.18, "RPBE": 0.02}, {"member": "NiAl(110)", "note": "The saddle's mode hardly changes the reacting Ni–C distance, so it's mainly another motion, such as a turn, a slide or an approach to the slab. Ni(CH2CHCH2)(Cp)* is taken as it lands from the gas, with no full bond from its Ni to the slab. A form with one may be much lower, and may be the one in which it lands on another face.", "rev-vdW-DF2": 1.27, "r²SCAN+rVV10": 1.32, "optB88-vdW": 1.29, "RPBE": 1.77}, {"member": "NiSi(010)", "rev-vdW-DF2": 0.19, "r²SCAN+rVV10": 0.25, "optB88-vdW": 0.17, "RPBE": 0.16}, {"member": "NiSi(111)", "note": "The reactants are still whole on both sides of this saddle, so it only changes how they're bound.", "rev-vdW-DF2": 0.38, "r²SCAN+rVV10": 0.4, "optB88-vdW": 0.41, "RPBE": 0.43}, {"member": "NiSi₂(111)", "note": "The reactants are still whole on both sides of this saddle, so it only changes how they're bound.", "rev-vdW-DF2": 0.43, "r²SCAN+rVV10": 0.59, "optB88-vdW": 0.4, "RPBE": 0.46}, {"member": "Ni₂Al₃(10-11)", "note": "Ni(CH2CHCH2)(Cp)* is taken as it lands from the gas, with no full bond from its Ni to the slab. A form with one may be much lower, and may be the one in which it lands on another face.", "rev-vdW-DF2": 0.53, "r²SCAN+rVV10": 0.67, "optB88-vdW": 0.52, "RPBE": 1.0}, {"member": "δ-Ni₂Si(100)", "note": "Ni(CH2CHCH2)(Cp)* has a ring that lies on the slab, and holds its Ni by only one carbon, so it's well on the way to splitting. On a rigid slab the saddle has no imaginary mode, so its lowest one is left out of the rates.", "rev-vdW-DF2": 0.27, "r²SCAN+rVV10": 0.26, "optB88-vdW": 0.28, "RPBE": 0.19}]}]}